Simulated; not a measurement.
{"material": "Ta₂AlC on CdTe(110)", "family": "metallic compounds on III–V and II–VI semiconductors", "design": {"semiconductor": "CdTe", "face": "(110)", "contact": "Ta2AlC"}, "name": "Ta₂AlC on CdTe(110)", "semiconductor": "CdTe", "semiconductor_face": "(110)", "contact": "Ta2AlC", "contact_structure": "MAX phase", "contact_space_group": "P6_3/mmc", "spin": "none, so any magnetic order is left out", "terminating_element": null, "segregated_element": null, "method": "Periodic cells of alternating semiconductor and contact, each with two interfaces and its own orientation of the contact, which takes the strain. The learned potential PET-MAD chose each cell's endings and arrangement. Our DFT code then relaxed all but the semiconductor's middle in r²SCAN (PAW, 480 eV). A barrier joins r²SCAN's Fermi level to the bulk's HSE06 band edges through the electrostatic potential in that middle, with spin–orbit coupling in the valence edge. It and the interface energy are means of the cell's two interfaces. The interface energy is against the bulk semiconductor and the strained contact, whose strain energy is the learned potential's, at the chemical potentials given, which are in the middle of any range that is left free, and against the pure element for any added atoms. That with no reservoir has each cell at the potentials that favour it least, of those that the two crystals allow. A relaxation has settled once its forces are under 0.12 eV/Å and the next step promises under 0.03 eV, or once they are under 0.35 eV/Å and two steps have gained under 0.03 eV.", "check_against_measurements": {"summary": "This method failed its comparison with measurements on such contacts. Against 47 published barriers of cleanly laid contacts on III–V crystals, nearly all pure metals and two on an antimony-covered face, it was 0.30 eV off (root mean square), and 0.19 eV too low on average. The difference between two contacts on one crystal was 0.22 eV off, which is worse than the 0.17 eV of predicting none, though the difference between two semiconductors under one metal did beat that. These compounds, the ordered alloys and interface energies are unchecked. So these values are this method's, and aren't known to be a real contact's.", "properties": {}}, "notes": ["every interface is clean and at 0 K; the search lets the outer 3 to 4 Å of each crystal mix, which for a reactive metal can take up most or all of the contact, as that may be only 11 Å thick", "the search is short and can miss the lowest arrangement, and the barriers have no image lowering or band bending", "the k-mesh is shifted to leave out the zone's centre, so states at a band's very edge aren't sampled; a negative barrier means that the Fermi level lies in the band, and its size is rough", "VASP supplied the band edges' small steps from the k-mesh to the true extrema, and the spin–orbit shift", "the comparison with measurements above has no II–VI crystal; in a separate one, electron barriers on ZnS, ZnTe and CdTe were nearly 0.4 eV too low"], "caution": "Some of these results are doubtful; see the notes after them.", "electron_barrier_eV": -0.47, "hole_barrier_eV": 1.71, "hse06_band_gap_eV": 1.24, "interface_energy_J_per_m2": 0.73, "interface_energy_with_no_reservoir_J_per_m2": 1.71, "values_are": "means over the cells", "cells_without_a_result": 0, "barrier_standard_error_eV": 0.1, "barrier_standard_error_is": "from the 0.14 eV by which such a contact's cells usually scatter", "chemical_potentials_against_the_elements_eV": {"Cd": -0.57, "Te": -0.57, "Ta": -0.41, "Al": -0.83, "C": -0.83}, "cells": [{"contact_face": "(0001)", "contact_strains_percent": [3.9, -2.5], "area_angstrom2": 91.3, "formula": "C44Al33Cd33Ta88Te37", "electron_barrier_eV": -0.49, "hole_barrier_eV": 1.73, "interface_energy_J_per_m2": 0.73, "k_mesh": [4, 2, 1], "largest_force_eV_per_angstrom": 0.067, "relaxation_settled": true, "thickest_mixed_layer_angstrom": 0.0, "contact_atoms": 165, "contact_atoms_over_3.6_angstrom_from_the_semiconductors": 138, "structure_from_the_learned_potential": {"lattice_angstrom": [[4.639, 6.561, 0.0], [-9.278, 6.561, 0.0], [2.816, 2.565, 52.181]], "species": ["Ta", "Ta", "Ta", "Ta", "Ta", "Ta", "Ta", "Ta", "Ta", "Ta", "Ta", "C", "C", "C", "C", "C", "C", "C", "C", "C", "C", "C", "Ta", "Ta", "Ta", "Ta", "Ta", "Ta", "Ta", "Ta", "Ta", "Ta", "Ta", "Te", "Te", "Te", "Te", "Te", "Cd", "Cd", "Cd", "Te", "Te", "Te", "Cd", "Cd", "Cd", "Te", "Te", "Te", "Cd", "Cd", "Cd", "Te", "Te", "Te", "Cd", "Cd", "Cd", "Te", "Te", "Te", "Cd", "Cd", "Cd", "Te", "Te", "Te", "Cd", "Cd", "Cd", "Te", "Te", "Te", "Cd", "Cd", "Cd", "Te", "Te", "Te", "Cd", "Cd", "Cd", "Te", "Te", "Te", "Cd", "Cd", "Cd", "Cd", "Cd", "Cd", "Te", "Te", "Te", "Cd", "Cd", "Cd", "Te", "Te", "Te", "Te", "Te", "Ta", "Ta", "Ta", "Ta", "Ta", "Ta", "Ta", "Ta", "Ta", "Ta", "Ta", "C", "C", "C", "C", "C", "C", "C", "C", "C", "C", "C", "Ta", "Ta", "Ta", "Ta", "Ta", "Ta", "Ta", "Ta", "Ta", "Ta", "Ta", "Al", "Al", "Al", "Al", "Al", "Al", "Al", "Al", "Al", "Al", "Al", "Ta", "Ta", "Ta", "Ta", "Ta", "Ta", "Ta", "Ta", "Ta", "Ta", "Ta", "C", "C", "C", "C", "C", "C", "C", "C", "C", "C", "C", "Ta", "Ta", "Ta", "Ta", "Ta", "Ta", "Ta", "Ta", "Ta", "Ta", "Ta", "Al", "Al", "Al", "Al", "Al", "Al", "Al", "Al", "Al", "Al", "Al", "Ta", "Ta", "Ta", "Ta", "Ta", "Ta", "Ta", "Ta", "Ta", "Ta", "Ta", "C", "C", "C", "C", "C", "C", "C", "C", "C", "C", "C", "Ta", "Ta", "Ta", "Ta", "Ta", "Ta", "Ta", "Ta", "Ta", "Ta", "Ta", "Al", "Al", "Al", "Al", "Al", "Al", "Al", "Al", "Al", "Al", "Al"], "cartesian_positions_angstrom": [[-4.13, 9.692, -16.928], [-0.337, 2.544, -16.926], [-4.542, 12.66, -16.926], [2.194, 4.33, -16.92], [1.774, 7.289, -16.917], [-1.184, 8.492, -16.913], [-6.259, 4.925, -16.914], [-3.292, 3.742, -16.914], [-6.677, 7.856, -16.915], [-3.717, 6.687, -16.903], [-0.767, 5.524, -16.894], [-5.938, 9.48, -15.723], [-2.131, 2.371, -15.709], [-2.994, 8.286, -15.701], [0.375, 4.142, -15.676], [0.784, 1.134, -15.672], [-0.464, 10.098, -15.662], [-0.045, 7.121, -15.658], [2.91, 5.914, -15.65], [-2.552, 5.327, -15.64], [-5.536, 6.505, -15.638], [-3.428, 11.297, -15.634], [1.538, 2.744, -14.506], [-2.286, 9.905, -14.485], [0.726, 8.711, -14.481], [-4.812, 8.142, -14.481], [-1.029, 0.968, -14.482], [-5.246, 11.082, -14.443], [-4.397, 5.127, -14.397], [1.058, 5.724, -14.371], [-1.866, 6.924, -14.338], [-1.407, 3.948, -14.34], [-7.366, 6.335, -14.301], [-6.196, 4.761, -12.211], [0.009, 7.347, -12.217], [-4.796, 12.689, -12.217], [0.707, 3.938, -12.164], [-2.749, 5.314, -12.165], [-6.293, 8.378, -12.067], [-3.368, 8.651, -12.021], [-1.982, 2.335, -11.967], [-2.453, 8.335, -9.316], [-6.907, 8.168, -9.312], [-2.213, 1.774, -9.229], [-9.247, 6.619, -9.206], [-0.014, 6.908, -9.151], [-4.62, 6.689, -8.772], [-4.641, 4.761, -6.848], [-4.688, 11.497, -6.992], [0.049, 5.015, -7.065], [-2.423, 9.85, -6.897], [-6.98, 9.839, -6.942], [-2.194, 3.351, -6.846], [-2.32, 8.201, -4.639], [-6.959, 8.201, -4.639], [-2.32, 1.64, -4.639], [-4.639, 6.561, -4.639], [-9.278, 6.561, -4.639], [0.0, 6.561, -4.639], [-4.639, 4.92, -2.32], [-4.639, 11.481, -2.32], [0.0, 4.92, -2.32], [-2.32, 9.841, -2.32], [-6.959, 9.841, -2.32], [-2.32, 3.28, -2.32], [-2.32, 8.201, 0.0], [-6.959, 8.201, 0.0], [-2.32, 1.64, 0.0], [-4.639, 6.561, 0.0], [-9.278, 6.561, 0.0], [0.0, 6.561, 0.0], [-4.639, 4.92, 2.32], [-4.639, 11.481, 2.32], [0.0, 4.92, 2.32], [-2.32, 9.841, 2.32], [-6.959, 9.841, 2.32], [-2.32, 3.28, 2.32], [-2.32, 8.201, 4.639], [-6.959, 8.201, 4.639], [-2.32, 1.64, 4.639], [-4.639, 6.561, 4.639], [-9.278, 6.561, 4.639], [0.0, 6.561, 4.639], [-4.585, 4.816, 6.894], [-4.635, 11.557, 7.027], [-0.038, 4.891, 6.992], [-2.371, 9.926, 6.845], [-6.933, 9.908, 6.896], [-2.27, 3.183, 6.985], [-4.582, 6.866, 8.706], [-0.136, 6.68, 9.127], [-9.087, 6.613, 9.349], [2.335, 8.027, 9.276], [-2.349, 8.426, 9.28], [-6.851, 8.347, 9.32], [1.93, 8.338, 12.026], [-3.018, 8.8, 12.024], [-5.958, 8.449, 12.039], [-4.543, 4.322, 12.166], [-7.793, 5.726, 12.175], [2.686, 5.147, 12.201], [-0.038, 3.08, 12.197], [-0.714, 6.484, 12.216], [-1.964, 10.689, 14.308], [1.364, 6.522, 14.324], [1.824, 3.511, 14.35], [-1.123, 4.728, 14.382], [-4.898, 11.887, 14.406], [-4.105, 5.914, 14.439], [-7.026, 7.089, 14.476], [-0.749, 1.743, 14.474], [-4.493, 8.875, 14.475], [-1.608, 7.729, 14.493], [-3.694, 2.951, 14.499], [0.666, 4.898, 15.594], [-5.646, 10.28, 15.637], [3.188, 6.671, 15.639], [1.092, 1.921, 15.648], [-1.858, 3.113, 15.662], [0.233, 7.889, 15.664], [-2.285, 6.107, 15.666], [-7.733, 5.493, 15.684], [-4.824, 4.339, 15.687], [-5.222, 7.303, 15.702], [-2.706, 9.122, 15.711], [2.454, 5.088, 16.873], [-0.455, 6.279, 16.9], [-0.037, 3.312, 16.9], [2.054, 8.048, 16.899], [-8.911, 6.885, 16.905], [-2.969, 4.501, 16.914], [-6.386, 8.703, 16.914], [-3.85, 10.484, 16.922], [-5.952, 5.694, 16.925], [-0.894, 9.291, 16.924], [-3.415, 7.486, 16.938], [-4.584, 8.864, 19.142], [-5.025, 11.847, 19.135], [1.329, 6.461, 19.138], [-1.609, 7.662, 19.14], [-7.118, 7.075, 19.138], [-0.783, 1.697, 19.135], [-3.721, 2.889, 19.138], [-2.05, 10.652, 19.145], [1.744, 3.499, 19.141], [-1.192, 4.679, 19.14], [-4.149, 5.871, 19.144], [-3.424, 7.485, 21.37], [-3.849, 10.468, 21.369], [2.477, 5.098, 21.377], [-0.473, 6.29, 21.373], [-5.956, 5.697, 21.37], [-8.91, 6.888, 21.371], [2.058, 8.079, 21.372], [-0.893, 9.273, 21.37], [-6.379, 8.678, 21.372], [-0.052, 3.307, 21.373], [-3.002, 4.501, 21.372], [-2.707, 9.085, 22.612], [-7.768, 5.506, 22.613], [3.197, 6.698, 22.616], [0.245, 7.891, 22.614], [-5.236, 7.296, 22.613], [1.088, 1.926, 22.615], [-1.864, 3.119, 22.615], [-4.815, 4.313, 22.613], [-5.659, 10.276, 22.615], [0.666, 4.908, 22.616], [-2.285, 6.102, 22.614], [-4.523, 8.897, 23.86], [-4.945, 11.878, 23.862], [1.38, 6.511, 23.862], [-1.572, 7.704, 23.86], [-7.054, 7.107, 23.861], [-0.728, 1.739, 23.862], [-3.681, 2.932, 23.861], [-1.993, 10.686, 23.86], [1.802, 3.528, 23.862], [-1.151, 4.721, 23.862], [-4.102, 5.915, 23.86], [-3.371, 7.517, 26.092], [-3.792, 10.499, 26.092], [2.533, 5.132, 26.092], [-0.42, 6.324, 26.092], [-5.901, 5.728, 26.092], [-8.854, 6.92, 26.092], [2.111, 8.114, 26.092], [-0.841, 9.306, 26.092], [-6.323, 8.71, 26.092], [0.002, 3.342, 26.092], [-2.95, 4.535, 26.092], [-4.526, 8.893, 28.319], [-4.948, 11.875, 28.319], [1.378, 6.507, 28.319], [-1.573, 7.699, 28.319], [-7.056, 7.104, 28.318], [-0.73, 1.736, 28.319], [-3.682, 2.928, 28.319], [-1.995, 10.682, 28.319], [1.8, 3.526, 28.319], [-1.151, 4.718, 28.319], [-4.103, 5.91, 28.319], [-2.709, 9.079, 29.56], [-7.77, 5.501, 29.56], [3.195, 6.694, 29.561], [0.243, 7.886, 29.561], [-5.24, 7.289, 29.56], [1.086, 1.922, 29.56], [-1.865, 3.115, 29.56], [-4.817, 4.307, 29.561], [-5.661, 10.273, 29.562], [0.666, 4.905, 29.562], [-2.286, 6.096, 29.562], [-3.424, 7.478, 30.805], [-3.845, 10.461, 30.806], [2.481, 5.094, 30.81], [-0.471, 6.287, 30.81], [-5.953, 5.688, 30.806], [-8.907, 6.883, 30.807], [2.058, 8.077, 30.806], [-0.894, 9.268, 30.807], [-6.378, 8.672, 30.806], [-0.05, 3.305, 30.808], [-3.001, 4.496, 30.808], [-4.584, 8.846, 33.033], [-4.992, 11.835, 33.04], [1.325, 6.482, 33.045], [-1.638, 7.662, 33.042], [-7.111, 7.06, 33.035], [-0.793, 1.702, 33.043], [-3.74, 2.885, 33.047], [-2.046, 10.633, 33.045], [1.742, 3.486, 33.042], [-1.199, 4.677, 33.046], [-4.154, 5.868, 33.038]]}, "structure_relaxed_in_r2scan": {"lattice_angstrom": [[4.639, 6.561, 0.0], [-9.278, 6.561, 0.0], [2.822, 2.567, 52.143]], "species": ["Ta", "Ta", "Ta", "Ta", "Ta", "Ta", "Ta", "Ta", "Ta", "Ta", "Ta", "C", "C", "C", "C", "C", "C", "C", "C", "C", "C", "C", "Ta", "Ta", "Ta", "Ta", "Ta", "Ta", "Ta", "Ta", "Ta", "Ta", "Ta", "Te", "Te", "Te", "Te", "Te", "Cd", "Cd", "Cd", "Te", "Te", "Te", "Cd", "Cd", "Cd", "Te", "Te", "Te", "Cd", "Cd", "Cd", "Te", "Te", "Te", "Cd", "Cd", "Cd", "Te", "Te", "Te", "Cd", "Cd", "Cd", "Te", "Te", "Te", "Cd", "Cd", "Cd", "Te", "Te", "Te", "Cd", "Cd", "Cd", "Te", "Te", "Te", "Cd", "Cd", "Cd", "Te", "Te", "Te", "Cd", "Cd", "Cd", "Cd", "Cd", "Cd", "Te", "Te", "Te", "Cd", "Cd", "Cd", "Te", "Te", "Te", "Te", "Te", "Ta", "Ta", "Ta", "Ta", "Ta", "Ta", "Ta", "Ta", "Ta", "Ta", "Ta", "C", "C", "C", "C", "C", "C", "C", "C", "C", "C", "C", "Ta", "Ta", "Ta", "Ta", "Ta", "Ta", "Ta", "Ta", "Ta", "Ta", "Ta", "Al", "Al", "Al", "Al", "Al", "Al", "Al", "Al", "Al", "Al", "Al", "Ta", "Ta", "Ta", "Ta", "Ta", "Ta", "Ta", "Ta", "Ta", "Ta", "Ta", "C", "C", "C", "C", "C", "C", "C", "C", "C", "C", "C", "Ta", "Ta", "Ta", "Ta", "Ta", "Ta", "Ta", "Ta", "Ta", "Ta", "Ta", "Al", "Al", "Al", "Al", "Al", "Al", "Al", "Al", "Al", "Al", "Al", "Ta", "Ta", "Ta", "Ta", "Ta", "Ta", "Ta", "Ta", "Ta", "Ta", "Ta", "C", "C", "C", "C", "C", "C", "C", "C", "C", "C", "C", "Ta", "Ta", "Ta", "Ta", "Ta", "Ta", "Ta", "Ta", "Ta", "Ta", "Ta", "Al", "Al", "Al", "Al", "Al", "Al", "Al", "Al", "Al", "Al", "Al"], "cartesian_positions_angstrom": [[-4.138, 9.69, -16.942], [-0.354, 2.551, -16.927], [-4.545, 12.676, -16.931], [2.185, 4.329, -16.919], [1.767, 7.296, -16.921], [-1.186, 8.492, -16.921], [-6.249, 4.929, -16.912], [-3.289, 3.745, -16.918], [-6.681, 7.873, -16.909], [-3.715, 6.696, -16.912], [-0.77, 5.526, -16.88], [-5.949, 9.487, -15.715], [-2.143, 2.365, -15.693], [-2.994, 8.287, -15.702], [0.368, 4.148, -15.661], [0.779, 1.145, -15.663], [-0.458, 10.091, -15.67], [-0.046, 7.116, -15.652], [2.898, 5.921, -15.65], [-2.548, 5.326, -15.638], [-5.539, 6.512, -15.629], [-3.438, 11.295, -15.652], [1.535, 2.76, -14.492], [-2.298, 9.887, -14.512], [0.718, 8.706, -14.483], [-4.802, 8.153, -14.48], [-1.027, 0.974, -14.504], [-5.25, 11.077, -14.484], [-4.392, 5.12, -14.441], [1.069, 5.726, -14.373], [-1.874, 6.922, -14.335], [-1.42, 3.945, -14.34], [-7.366, 6.322, -14.36], [-6.175, 4.741, -12.252], [0.015, 7.372, -12.202], [-4.78, 12.69, -12.235], [0.753, 3.947, -12.136], [-2.791, 5.332, -12.158], [-6.291, 8.334, -12.092], [-3.391, 8.651, -12.051], [-1.959, 2.315, -12.006], [-2.432, 8.352, -9.288], [-6.911, 8.162, -9.277], [-2.217, 1.748, -9.224], [-9.247, 6.598, -9.272], [-0.017, 6.895, -9.205], [-4.604, 6.719, -8.802], [-4.624, 4.787, -6.846], [-4.684, 11.502, -6.974], [0.05, 5.021, -7.044], [-2.408, 9.865, -6.923], [-6.98, 9.836, -6.981], [-2.187, 3.334, -6.903], [-2.32, 8.201, -4.639], [-6.959, 8.201, -4.639], [-2.32, 1.64, -4.639], [-4.639, 6.561, -4.639], [-9.278, 6.561, -4.639], [0.0, 6.561, -4.639], [-4.639, 4.92, -2.32], [-4.639, 11.481, -2.32], [0.0, 4.92, -2.32], [-2.32, 9.841, -2.32], [-6.959, 9.841, -2.32], [-2.32, 3.28, -2.32], [-2.32, 8.201, 0.0], [-6.959, 8.201, 0.0], [-2.32, 1.64, 0.0], [-4.639, 6.561, 0.0], [-9.278, 6.561, 0.0], [0.0, 6.561, 0.0], [-4.639, 4.92, 2.32], [-4.639, 11.481, 2.32], [0.0, 4.92, 2.32], [-2.32, 9.841, 2.32], [-6.959, 9.841, 2.32], [-2.32, 3.28, 2.32], [-2.32, 8.201, 4.639], [-6.959, 8.201, 4.639], [-2.32, 1.64, 4.639], [-4.639, 6.561, 4.639], [-9.278, 6.561, 4.639], [0.0, 6.561, 4.639], [-4.614, 4.815, 6.884], [-4.647, 11.591, 7.036], [-0.025, 4.883, 6.974], [-2.413, 9.916, 6.891], [-6.91, 9.896, 6.946], [-2.279, 3.184, 7.029], [-4.625, 6.862, 8.727], [-0.122, 6.661, 9.168], [-9.124, 6.55, 9.51], [2.333, 8.028, 9.288], [-2.364, 8.368, 9.26], [-6.885, 8.323, 9.316], [1.912, 8.378, 12.074], [-2.984, 8.858, 12.047], [-5.885, 8.423, 12.052], [-4.551, 4.296, 12.169], [-7.791, 5.732, 12.156], [2.704, 5.165, 12.232], [-0.01, 3.038, 12.218], [-0.74, 6.463, 12.222], [-1.974, 10.681, 14.314], [1.358, 6.527, 14.351], [1.812, 3.534, 14.394], [-1.118, 4.732, 14.42], [-4.916, 11.903, 14.424], [-4.104, 5.906, 14.456], [-7.046, 7.088, 14.468], [-0.749, 1.763, 14.5], [-4.484, 8.857, 14.476], [-1.61, 7.725, 14.509], [-3.694, 2.97, 14.527], [0.649, 4.907, 15.626], [-5.643, 10.281, 15.626], [3.185, 6.69, 15.65], [1.091, 1.928, 15.66], [-1.86, 3.119, 15.687], [0.233, 7.896, 15.666], [-2.29, 6.107, 15.682], [-7.742, 5.502, 15.669], [-4.838, 4.346, 15.686], [-5.24, 7.292, 15.681], [-2.701, 9.116, 15.698], [2.464, 5.094, 16.88], [-0.463, 6.292, 16.912], [-0.041, 3.32, 16.919], [2.045, 8.052, 16.916], [-8.911, 6.889, 16.921], [-2.984, 4.506, 16.929], [-6.388, 8.709, 16.903], [-3.848, 10.485, 16.91], [-5.959, 5.698, 16.916], [-0.904, 9.296, 16.933], [-3.437, 7.496, 16.944], [-4.6, 8.857, 19.142], [-5.033, 11.818, 19.138], [1.319, 6.432, 19.145], [-1.621, 7.649, 19.146], [-7.121, 7.064, 19.141], [-0.791, 1.692, 19.137], [-3.744, 2.874, 19.144], [-2.073, 10.632, 19.151], [1.749, 3.488, 19.142], [-1.203, 4.673, 19.143], [-4.162, 5.854, 19.147], [-3.426, 7.491, 21.358], [-3.85, 10.473, 21.365], [2.476, 5.102, 21.37], [-0.474, 6.295, 21.365], [-5.956, 5.701, 21.364], [-8.91, 6.891, 21.361], [2.059, 8.083, 21.36], [-0.896, 9.279, 21.366], [-6.38, 8.682, 21.364], [-0.05, 3.314, 21.36], [-3.002, 4.505, 21.363], [-2.708, 9.089, 22.609], [-7.768, 5.511, 22.609], [3.197, 6.702, 22.61], [0.246, 7.896, 22.609], [-5.237, 7.3, 22.608], [1.088, 1.931, 22.608], [-1.863, 3.123, 22.608], [-4.815, 4.318, 22.608], [-5.661, 10.281, 22.611], [0.666, 4.913, 22.611], [-2.286, 6.108, 22.607], [-4.519, 8.899, 23.854], [-4.942, 11.881, 23.856], [1.383, 6.514, 23.857], [-1.569, 7.707, 23.855], [-7.05, 7.11, 23.854], [-0.725, 1.742, 23.854], [-3.676, 2.935, 23.854], [-1.989, 10.689, 23.855], [1.806, 3.53, 23.856], [-1.146, 4.724, 23.854], [-4.097, 5.919, 23.854], [-3.358, 7.546, 26.074], [-3.776, 10.525, 26.074], [2.547, 5.159, 26.074], [-0.406, 6.352, 26.074], [-5.888, 5.756, 26.073], [-8.837, 6.948, 26.074], [2.125, 8.142, 26.074], [-0.827, 9.334, 26.074], [-6.308, 8.737, 26.074], [0.017, 3.372, 26.074], [-2.935, 4.564, 26.073], [-4.52, 8.898, 28.292], [-4.942, 11.88, 28.292], [1.383, 6.512, 28.29], [-1.568, 7.705, 28.292], [-7.049, 7.108, 28.294], [-0.723, 1.742, 28.291], [-3.677, 2.935, 28.292], [-1.99, 10.687, 28.295], [1.806, 3.531, 28.292], [-1.146, 4.723, 28.292], [-4.099, 5.916, 28.292], [-2.708, 9.087, 29.537], [-7.769, 5.509, 29.538], [3.196, 6.702, 29.534], [0.244, 7.895, 29.536], [-5.24, 7.297, 29.538], [1.088, 1.93, 29.538], [-1.864, 3.124, 29.536], [-4.815, 4.316, 29.539], [-5.661, 10.281, 29.539], [0.666, 4.912, 29.536], [-2.285, 6.105, 29.538], [-3.427, 7.486, 30.779], [-3.848, 10.469, 30.782], [2.477, 5.104, 30.781], [-0.471, 6.294, 30.784], [-5.956, 5.698, 30.786], [-8.91, 6.891, 30.782], [2.057, 8.084, 30.779], [-0.895, 9.275, 30.782], [-6.38, 8.68, 30.783], [-0.054, 3.314, 30.781], [-3.003, 4.505, 30.783], [-4.587, 8.831, 32.998], [-5.006, 11.818, 33.004], [1.318, 6.474, 33.007], [-1.64, 7.641, 33.003], [-7.129, 7.055, 32.997], [-0.807, 1.683, 33.006], [-3.74, 2.868, 33.007], [-2.059, 10.62, 33.004], [1.733, 3.48, 33.001], [-1.209, 4.668, 33.007], [-4.159, 5.859, 33.0]]}}, {"contact_face": "(0001)", "contact_strains_percent": [3.9, -2.5], "area_angstrom2": 91.3, "formula": "C44Al33Cd36Ta88Te39", "electron_barrier_eV": -0.44, "hole_barrier_eV": 1.69, "interface_energy_J_per_m2": 0.74, "rough_electron_barriers_at_the_semiconductors_upper_and_lower_faces_from_the_field_in_its_middle_eV": [-0.35, -0.53], "k_mesh": [4, 2, 1], "largest_force_eV_per_angstrom": 0.099, "relaxation_settled": true, "thickest_mixed_layer_angstrom": 0.0, "contact_atoms": 165, "contact_atoms_over_3.6_angstrom_from_the_semiconductors": 139, "structure_from_the_learned_potential": {"lattice_angstrom": [[4.639, 6.561, 0.0], [-9.278, 6.561, 0.0], [2.395, -5.099, 54.382]], "species": ["Ta", "Ta", "Ta", "Ta", "Ta", "Ta", "Ta", "Ta", "Ta", "Ta", "Ta", "C", "C", "C", "C", "C", "C", "C", "C", "C", "C", "C", "Ta", "Ta", "Ta", "Ta", "Ta", "Ta", "Ta", "Ta", "Ta", "Ta", "Ta", "Te", "Te", "Te", "Te", "Te", "Cd", "Cd", "Cd", "Te", "Te", "Te", "Cd", "Cd", "Cd", "Te", "Te", "Cd", "Cd", "Te", "Cd", "Te", "Te", "Te", "Cd", "Cd", "Cd", "Te", "Te", "Te", "Cd", "Cd", "Cd", "Te", "Te", "Te", "Cd", "Cd", "Cd", "Te", "Te", "Te", "Cd", "Cd", "Cd", "Te", "Te", "Te", "Cd", "Cd", "Cd", "Te", "Te", "Te", "Cd", "Cd", "Cd", "Te", "Te", "Te", "Cd", "Cd", "Cd", "Cd", "Cd", "Cd", "Te", "Te", "Te", "Cd", "Cd", "Cd", "Te", "Te", "Te", "Te", "Ta", "Ta", "Ta", "Ta", "Ta", "Ta", "Ta", "Ta", "Ta", "Ta", "Ta", "C", "C", "C", "C", "C", "C", "C", "C", "C", "C", "C", "Ta", "Ta", "Ta", "Ta", "Ta", "Ta", "Ta", "Ta", "Ta", "Ta", "Ta", "Al", "Al", "Al", "Al", "Al", "Al", "Al", "Al", "Al", "Al", "Al", "Ta", "Ta", "Ta", "Ta", "Ta", "Ta", "Ta", "Ta", "Ta", "Ta", "Ta", "C", "C", "C", "C", "C", "C", "C", "C", "C", "C", "C", "Ta", "Ta", "Ta", "Ta", "Ta", "Ta", "Ta", "Ta", "Ta", "Ta", "Ta", "Al", "Al", "Al", "Al", "Al", "Al", "Al", "Al", "Al", "Al", "Al", "Ta", "Ta", "Ta", "Ta", "Ta", "Ta", "Ta", "Ta", "Ta", "Ta", "Ta", "C", "C", "C", "C", "C", "C", "C", "C", "C", "C", "C", "Ta", "Ta", "Ta", "Ta", "Ta", "Ta", "Ta", "Ta", "Ta", "Ta", "Ta", "Al", "Al", "Al", "Al", "Al", "Al", "Al", "Al", "Al", "Al", "Al"], "cartesian_positions_angstrom": [[-6.178, 6.678, -19.219], [-4.496, 12.65, -19.216], [0.994, 2.51, -19.211], [-1.124, 4.893, -19.199], [-3.206, 7.291, -19.196], [1.833, 5.528, -19.196], [-5.319, 9.666, -19.197], [-2.368, 10.25, -19.189], [-1.967, 1.92, -19.184], [-0.272, 7.889, -19.173], [-4.063, 4.251, -19.165], [2.28, 3.715, -18.0], [-7.842, 7.311, -17.996], [-4.924, 7.898, -17.99], [-2.791, 5.485, -17.972], [-0.69, 3.119, -17.953], [-5.749, 4.906, -17.949], [-4.056, 10.877, -17.941], [3.118, 6.712, -17.939], [0.16, 6.119, -17.938], [-1.953, 8.496, -17.902], [1.01, 9.077, -17.883], [-4.467, 6.139, -16.804], [0.608, 4.324, -16.792], [-7.457, 5.542, -16.752], [-0.236, 1.325, -16.738], [-5.762, 11.477, -16.737], [-1.506, 6.685, -16.73], [-3.666, 9.081, -16.691], [-6.586, 8.516, -16.668], [1.438, 7.358, -16.641], [-2.332, 3.742, -16.633], [-0.702, 9.708, -16.625], [-2.486, 10.441, -14.535], [2.166, 3.83, -14.531], [-4.924, 7.664, -14.51], [-0.39, 7.823, -14.463], [-1.737, 1.895, -14.422], [-3.975, 4.738, -14.318], [-0.906, 4.936, -14.296], [-4.322, 12.845, -14.294], [-4.672, 11.866, -11.61], [-0.2, 4.881, -11.543], [-4.484, 4.769, -11.557], [2.321, 3.629, -11.466], [-2.414, 10.183, -11.418], [-2.285, 3.011, -11.324], [-6.883, 8.301, -9.379], [-2.373, 8.292, -9.351], [-4.61, 6.6, -9.304], [-0.163, 6.55, -9.211], [2.253, 8.022, -9.081], [-9.184, 6.684, -9.124], [-4.664, 4.958, -7.01], [-4.611, 11.474, -6.957], [-0.03, 4.88, -6.958], [-2.308, 9.837, -6.918], [-6.94, 9.848, -6.931], [-2.372, 3.312, -6.886], [-2.32, 8.201, -4.639], [-6.959, 8.201, -4.639], [-2.32, 1.64, -4.639], [-4.639, 6.561, -4.639], [-9.278, 6.561, -4.639], [0.0, 6.561, -4.639], [-4.639, 4.92, -2.32], [-4.639, 11.481, -2.32], [0.0, 4.92, -2.32], [-2.32, 9.841, -2.32], [-6.959, 9.841, -2.32], [-2.32, 3.28, -2.32], [-2.32, 8.201, 0.0], [-6.959, 8.201, 0.0], [-2.32, 1.64, 0.0], [-4.639, 6.561, 0.0], [-9.278, 6.561, 0.0], [0.0, 6.561, 0.0], [-4.639, 4.92, 2.32], [-4.639, 11.481, 2.32], [0.0, 4.92, 2.32], [-2.32, 9.841, 2.32], [-6.959, 9.841, 2.32], [-2.32, 3.28, 2.32], [-2.32, 8.201, 4.639], [-6.959, 8.201, 4.639], [-2.32, 1.64, 4.639], [-4.639, 6.561, 4.639], [-9.278, 6.561, 4.639], [0.0, 6.561, 4.639], [-4.691, 4.985, 7.019], [-4.591, 11.52, 7.03], [0.032, 4.817, 6.906], [-2.29, 9.833, 6.945], [-6.866, 9.867, 6.882], [-2.401, 3.374, 6.834], [-0.051, 0.348, 9.041], [0.09, 6.464, 9.116], [-4.619, 6.629, 9.308], [-2.203, 8.071, 9.245], [-2.466, 1.797, 9.209], [-6.906, 8.311, 9.281], [-2.715, 2.608, 11.9], [-7.165, 9.156, 11.94], [-1.498, 8.228, 11.958], [-4.711, 5.391, 12.049], [0.042, 5.183, 12.055], [-0.392, 0.378, 12.154], [-4.096, 9.975, 12.167], [-4.2, 3.424, 14.278], [-0.379, 6.981, 14.304], [-3.345, 6.386, 14.332], [1.701, 4.599, 14.328], [-1.255, 4.007, 14.324], [-4.596, 11.773, 14.334], [-6.28, 5.801, 14.363], [2.588, 7.596, 14.358], [0.883, 1.584, 14.368], [-5.46, 8.793, 14.37], [-2.498, 9.371, 14.405], [-1.648, 5.778, 15.547], [0.445, 3.409, 15.554], [1.296, 6.375, 15.561], [-5.871, 10.544, 15.572], [-3.76, 8.161, 15.582], [-4.612, 5.191, 15.581], [-2.518, 2.801, 15.581], [-0.792, 8.762, 15.591], [-2.923, 11.154, 15.596], [-6.722, 7.561, 15.615], [-0.407, 0.422, 15.625], [-2.932, 4.575, 16.81], [0.864, 8.146, 16.82], [2.965, 5.748, 16.821], [-2.072, 7.544, 16.824], [-0.818, 2.208, 16.827], [-5.031, 6.968, 16.833], [0.02, 5.179, 16.831], [-1.232, 10.538, 16.838], [-8.005, 6.358, 16.84], [-7.155, 9.353, 16.837], [-4.196, 9.941, 16.855], [-1.261, 3.951, 19.054], [2.547, 7.517, 19.052], [1.694, 4.543, 19.06], [-3.356, 6.323, 19.056], [-4.194, 3.345, 19.053], [-0.406, 6.923, 19.057], [-5.476, 8.708, 19.06], [-6.31, 5.733, 19.057], [-2.504, 9.3, 19.056], [0.852, 1.561, 19.059], [-4.639, 11.7, 19.061], [0.018, 5.168, 21.289], [-0.825, 2.187, 21.288], [2.97, 5.765, 21.29], [-2.088, 7.554, 21.288], [-2.932, 4.572, 21.29], [0.864, 8.15, 21.287], [-4.197, 9.939, 21.285], [-5.04, 6.957, 21.289], [-1.244, 10.536, 21.287], [-7.151, 9.344, 21.288], [-7.994, 6.361, 21.288], [-1.66, 5.779, 22.532], [-2.504, 2.796, 22.531], [1.291, 6.375, 22.531], [-3.769, 8.165, 22.53], [-4.613, 5.182, 22.532], [-0.816, 8.761, 22.53], [-5.877, 10.549, 22.53], [-6.721, 7.568, 22.53], [-2.925, 11.146, 22.529], [0.448, 3.393, 22.531], [-0.395, 0.411, 22.53], [-1.234, 4.004, 23.778], [2.562, 7.583, 23.777], [1.719, 4.601, 23.777], [-3.342, 6.391, 23.777], [-4.186, 3.408, 23.777], [-0.39, 6.987, 23.777], [-5.451, 8.776, 23.776], [-6.295, 5.793, 23.777], [-2.498, 9.372, 23.776], [0.875, 1.619, 23.777], [-4.607, 11.758, 23.776], [0.034, 5.226, 26.009], [-0.81, 2.242, 26.009], [2.986, 5.821, 26.008], [-2.074, 7.611, 26.009], [-2.919, 4.628, 26.009], [0.877, 8.207, 26.009], [-4.182, 9.996, 26.008], [-5.027, 7.014, 26.008], [-1.231, 10.592, 26.009], [-7.135, 9.399, 26.008], [-7.979, 6.417, 26.008], [-1.237, 4.003, 28.237], [2.559, 7.582, 28.237], [1.715, 4.6, 28.236], [-3.345, 6.389, 28.237], [-4.188, 3.407, 28.238], [-0.393, 6.986, 28.238], [-5.454, 8.774, 28.236], [-6.297, 5.793, 28.237], [-2.501, 9.372, 28.238], [0.872, 1.617, 28.236], [-4.61, 11.757, 28.236], [-1.661, 5.776, 29.48], [-2.505, 2.792, 29.48], [1.29, 6.372, 29.479], [-3.77, 8.161, 29.479], [-4.614, 5.18, 29.48], [-0.817, 8.757, 29.482], [-5.879, 10.546, 29.477], [-6.723, 7.564, 29.478], [-2.926, 11.144, 29.48], [0.446, 3.388, 29.478], [-0.396, 0.407, 29.478], [0.02, 5.164, 30.726], [-0.824, 2.181, 30.728], [2.971, 5.76, 30.724], [-2.09, 7.552, 30.728], [-2.932, 4.569, 30.726], [0.864, 8.146, 30.732], [-4.2, 9.937, 30.725], [-5.042, 6.957, 30.727], [-1.247, 10.534, 30.728], [-7.152, 9.34, 30.724], [-7.994, 6.358, 30.728], [-1.248, 3.932, 32.958], [2.557, 7.495, 32.968], [1.699, 4.526, 32.962], [-3.368, 6.325, 32.958], [-4.204, 3.347, 32.958], [-0.416, 6.904, 32.959], [-5.484, 8.725, 32.962], [-6.317, 5.736, 32.959], [-2.531, 9.308, 32.959], [0.857, 1.558, 32.963], [-4.636, 11.686, 32.962]]}, "structure_relaxed_in_r2scan": {"lattice_angstrom": [[4.639, 6.561, 0.0], [-9.278, 6.561, 0.0], [2.419, -5.077, 54.317]], "species": ["Ta", "Ta", "Ta", "Ta", "Ta", "Ta", "Ta", "Ta", "Ta", "Ta", "Ta", "C", "C", "C", "C", "C", "C", "C", "C", "C", "C", "C", "Ta", "Ta", "Ta", "Ta", "Ta", "Ta", "Ta", "Ta", "Ta", "Ta", "Ta", "Te", "Te", "Te", "Te", "Te", "Cd", "Cd", "Cd", "Te", "Te", "Te", "Cd", "Cd", "Cd", "Te", "Te", "Cd", "Cd", "Te", "Cd", "Te", "Te", "Te", "Cd", "Cd", "Cd", "Te", "Te", "Te", "Cd", "Cd", "Cd", "Te", "Te", "Te", "Cd", "Cd", "Cd", "Te", "Te", "Te", "Cd", "Cd", "Cd", "Te", "Te", "Te", "Cd", "Cd", "Cd", "Te", "Te", "Te", "Cd", "Cd", "Cd", "Te", "Te", "Te", "Cd", "Cd", "Cd", "Cd", "Cd", "Cd", "Te", "Te", "Te", "Cd", "Cd", "Cd", "Te", "Te", "Te", "Te", "Ta", "Ta", "Ta", "Ta", "Ta", "Ta", "Ta", "Ta", "Ta", "Ta", "Ta", "C", "C", "C", "C", "C", "C", "C", "C", "C", "C", "C", "Ta", "Ta", "Ta", "Ta", "Ta", "Ta", "Ta", "Ta", "Ta", "Ta", "Ta", "Al", "Al", "Al", "Al", "Al", "Al", "Al", "Al", "Al", "Al", "Al", "Ta", "Ta", "Ta", "Ta", "Ta", "Ta", "Ta", "Ta", "Ta", "Ta", "Ta", "C", "C", "C", "C", "C", "C", "C", "C", "C", "C", "C", "Ta", "Ta", "Ta", "Ta", "Ta", "Ta", "Ta", "Ta", "Ta", "Ta", "Ta", "Al", "Al", "Al", "Al", "Al", "Al", "Al", "Al", "Al", "Al", "Al", "Ta", "Ta", "Ta", "Ta", "Ta", "Ta", "Ta", "Ta", "Ta", "Ta", "Ta", "C", "C", "C", "C", "C", "C", "C", "C", "C", "C", "C", "Ta", "Ta", "Ta", "Ta", "Ta", "Ta", "Ta", "Ta", "Ta", "Ta", "Ta", "Al", "Al", "Al", "Al", "Al", "Al", "Al", "Al", "Al", "Al", "Al"], "cartesian_positions_angstrom": [[-6.204, 6.667, -19.207], [-4.514, 12.62, -19.214], [0.975, 2.486, -19.189], [-1.154, 4.859, -19.182], [-3.222, 7.262, -19.184], [1.801, 5.503, -19.192], [-5.352, 9.629, -19.176], [-2.388, 10.234, -19.178], [-1.988, 1.897, -19.174], [-0.284, 7.857, -19.149], [-4.089, 4.234, -19.126], [2.261, 3.687, -17.969], [-7.877, 7.282, -17.96], [-4.953, 7.88, -17.961], [-2.816, 5.46, -17.918], [-0.705, 3.093, -17.939], [-5.782, 4.9, -17.928], [-4.092, 10.848, -17.951], [3.084, 6.682, -17.94], [0.126, 6.089, -17.915], [-1.984, 8.466, -17.906], [0.979, 9.049, -17.851], [-4.505, 6.139, -16.774], [0.599, 4.298, -16.778], [-7.499, 5.521, -16.775], [-0.276, 1.303, -16.738], [-5.794, 11.448, -16.743], [-1.538, 6.671, -16.714], [-3.693, 9.07, -16.705], [-6.616, 8.469, -16.577], [1.42, 7.321, -16.642], [-2.342, 3.689, -16.624], [-0.768, 9.69, -16.626], [-2.558, 10.477, -14.53], [2.18, 3.895, -14.496], [-4.883, 7.643, -14.454], [-0.406, 7.828, -14.459], [-1.737, 1.834, -14.387], [-3.931, 4.69, -14.364], [-0.942, 4.914, -14.321], [-3.729, 13.338, -14.289], [-4.571, 11.985, -11.658], [-0.181, 4.87, -11.533], [-4.454, 4.73, -11.557], [2.409, 3.71, -11.545], [-2.401, 10.217, -11.456], [-2.246, 2.971, -11.368], [-6.85, 8.342, -9.4], [-2.369, 8.293, -9.362], [-4.609, 6.578, -9.369], [-0.17, 6.529, -9.244], [2.267, 7.996, -9.079], [-9.142, 6.675, -9.157], [-4.658, 4.971, -7.006], [-4.596, 11.489, -6.942], [-0.024, 4.883, -6.942], [-2.299, 9.83, -6.959], [-6.926, 9.844, -6.975], [-2.374, 3.302, -6.936], [-2.32, 8.201, -4.639], [-6.959, 8.201, -4.639], [-2.32, 1.64, -4.639], [-4.639, 6.561, -4.639], [-9.278, 6.561, -4.639], [0.0, 6.561, -4.639], [-4.639, 4.92, -2.32], [-4.639, 11.481, -2.32], [0.0, 4.92, -2.32], [-2.32, 9.841, -2.32], [-6.959, 9.841, -2.32], [-2.32, 3.28, -2.32], [-2.32, 8.201, 0.0], [-6.959, 8.201, 0.0], [-2.32, 1.64, 0.0], [-4.639, 6.561, 0.0], [-9.278, 6.561, 0.0], [0.0, 6.561, 0.0], [-4.639, 4.92, 2.32], [-4.639, 11.481, 2.32], [0.0, 4.92, 2.32], [-2.32, 9.841, 2.32], [-6.959, 9.841, 2.32], [-2.32, 3.28, 2.32], [-2.32, 8.201, 4.639], [-6.959, 8.201, 4.639], [-2.32, 1.64, 4.639], [-4.639, 6.561, 4.639], [-9.278, 6.561, 4.639], [0.0, 6.561, 4.639], [-4.664, 5.018, 7.022], [-4.578, 11.52, 7.021], [0.034, 4.865, 6.928], [-2.255, 9.826, 7.004], [-6.878, 9.876, 6.927], [-2.385, 3.373, 6.882], [-0.037, 0.317, 9.126], [0.099, 6.418, 9.285], [-4.567, 6.657, 9.398], [-2.153, 8.125, 9.29], [-2.444, 1.797, 9.215], [-6.892, 8.303, 9.276], [-2.555, 2.751, 11.924], [-7.095, 9.052, 12.002], [-1.188, 8.524, 11.982], [-4.7, 5.388, 12.051], [0.036, 5.22, 12.071], [-0.408, 0.381, 12.137], [-4.074, 9.965, 12.175], [-4.21, 3.401, 14.255], [-0.415, 6.972, 14.333], [-3.363, 6.373, 14.37], [1.669, 4.595, 14.373], [-1.272, 3.993, 14.363], [-4.613, 11.766, 14.338], [-6.313, 5.792, 14.348], [2.576, 7.588, 14.347], [0.866, 1.572, 14.377], [-5.473, 8.774, 14.391], [-2.516, 9.354, 14.408], [-1.667, 5.758, 15.562], [0.423, 3.391, 15.561], [1.274, 6.374, 15.55], [-5.893, 10.537, 15.56], [-3.782, 8.148, 15.579], [-4.635, 5.18, 15.554], [-2.53, 2.788, 15.562], [-0.811, 8.753, 15.567], [-2.939, 11.14, 15.58], [-6.734, 7.541, 15.596], [-0.424, 0.415, 15.606], [-2.942, 4.554, 16.807], [0.848, 8.144, 16.813], [2.956, 5.75, 16.815], [-2.082, 7.541, 16.823], [-0.841, 2.193, 16.832], [-5.047, 6.954, 16.832], [0.012, 5.174, 16.837], [-1.245, 10.528, 16.821], [-8.009, 6.344, 16.83], [-7.16, 9.339, 16.832], [-4.204, 9.934, 16.846], [-1.289, 3.93, 19.053], [2.515, 7.49, 19.05], [1.68, 4.516, 19.056], [-3.372, 6.293, 19.052], [-4.224, 3.324, 19.054], [-0.428, 6.907, 19.054], [-5.496, 8.686, 19.057], [-6.341, 5.696, 19.053], [-2.532, 9.28, 19.053], [0.828, 1.536, 19.055], [-4.66, 11.677, 19.059], [0.016, 5.16, 21.278], [-0.83, 2.178, 21.278], [2.967, 5.757, 21.282], [-2.091, 7.543, 21.278], [-2.935, 4.562, 21.283], [0.858, 8.143, 21.28], [-4.201, 9.931, 21.277], [-5.044, 6.948, 21.276], [-1.249, 10.527, 21.281], [-7.153, 9.334, 21.279], [-7.996, 6.354, 21.278], [-1.666, 5.774, 22.525], [-2.51, 2.792, 22.526], [1.284, 6.37, 22.524], [-3.775, 8.159, 22.521], [-4.619, 5.178, 22.524], [-0.823, 8.755, 22.525], [-5.884, 10.545, 22.524], [-6.727, 7.563, 22.522], [-2.932, 11.143, 22.523], [0.441, 3.389, 22.523], [-0.401, 0.406, 22.524], [-1.241, 4.004, 23.77], [2.554, 7.583, 23.769], [1.711, 4.599, 23.77], [-3.35, 6.389, 23.769], [-4.194, 3.406, 23.771], [-0.398, 6.985, 23.77], [-5.458, 8.774, 23.768], [-6.301, 5.793, 23.768], [-2.507, 9.371, 23.769], [0.867, 1.617, 23.767], [-4.615, 11.756, 23.77], [0.048, 5.247, 25.99], [-0.796, 2.263, 25.99], [3.0, 5.843, 25.989], [-2.06, 7.632, 25.99], [-2.904, 4.65, 25.99], [0.891, 8.228, 25.99], [-4.168, 10.015, 25.989], [-5.012, 7.034, 25.989], [-1.218, 10.613, 25.99], [-7.119, 9.42, 25.989], [-7.962, 6.439, 25.988], [-1.239, 4.004, 28.207], [2.556, 7.582, 28.208], [1.713, 4.6, 28.205], [-3.347, 6.391, 28.208], [-4.19, 3.408, 28.207], [-0.395, 6.987, 28.21], [-5.455, 8.776, 28.207], [-6.3, 5.794, 28.207], [-2.502, 9.372, 28.208], [0.87, 1.617, 28.206], [-4.612, 11.758, 28.205], [-1.663, 5.778, 29.454], [-2.507, 2.793, 29.454], [1.288, 6.371, 29.453], [-3.773, 8.162, 29.452], [-4.616, 5.181, 29.454], [-0.82, 8.758, 29.456], [-5.882, 10.546, 29.449], [-6.726, 7.565, 29.452], [-2.93, 11.145, 29.453], [0.444, 3.389, 29.451], [-0.399, 0.407, 29.451], [0.021, 5.157, 30.7], [-0.822, 2.177, 30.701], [2.971, 5.754, 30.694], [-2.091, 7.549, 30.704], [-2.93, 4.566, 30.696], [0.865, 8.143, 30.703], [-4.2, 9.933, 30.698], [-5.045, 6.954, 30.702], [-1.246, 10.531, 30.696], [-7.151, 9.336, 30.696], [-7.998, 6.356, 30.701], [-1.267, 3.916, 32.915], [2.546, 7.47, 32.924], [1.69, 4.51, 32.918], [-3.385, 6.302, 32.913], [-4.222, 3.332, 32.905], [-0.432, 6.886, 32.907], [-5.497, 8.712, 32.918], [-6.336, 5.711, 32.915], [-2.542, 9.302, 32.91], [0.857, 1.551, 32.923], [-4.658, 11.667, 32.92]]}}], "notes_on_the_results": {"notes": ["in cell 1 the two interfaces together are rich in the semiconductor's anions, as the search could choose among a face's endings and add atoms; a real contact with fewer to draw on could have another barrier", "at electron barriers under 0.12 eV the Fermi level is inside r²SCAN's own conduction band, whose electrons may hold the barrier up", "the search could add or remove atoms at the chemical potentials given, as if from a reservoir, and the interface energy includes what that gained; had the two crystals been their only source, with pure elements left over, the same cells would give 1.71 J/m², or less if those elements reacted in turn", "the calculated gap is 0.2 to 0.4 eV narrower than the measured one"]}, "run_times": ["structure search with the learned potential PET-MAD, 2 runs (235 to 240 atoms): 914 to 1,527 s each on 16 vCPUs (AMD EPYC).", "r²SCAN relaxation in our DFT code, 2 runs (235 to 240 atoms): 449 to 669 s each on 60 vCPUs (AMD EPYC, Intel Xeon).", "r²SCAN single point in our DFT code (235 atoms): 2,714 s on 60 vCPUs (Intel Xeon).", "r²SCAN single point in our DFT code (240 atoms): 245 s on 60 vCPUs (AMD EPYC)."]}